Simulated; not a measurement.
{"formula": "AgCuCdSiS4", "space_group": "I-4", "property": "point defect", "of": {"defect": "F on S's site"}, "method": {"name": "r²SCAN supercell at one k-point, searched from several starting structures in PBEsol, corrected for its size, and set against HSE06's band edges", "program": "VASP 6.6.1, with our DFT code for the band edges and the permittivity, and pydefect 0.10.1 for the correction", "known_error": "Twenty donors' levels were 0.15 eV from measured ones on average, but the seven deeper than 0.1 eV were 0.4 off and the worst 1.4; formation energies were 0.5 eV off for Schottky and Frenkel pairs, nearly all in halides, and a like calculation of neutral oxygen vacancies was 0.8 eV off."}, "notes": ["Charges from +1 to −3 were calculated, in a supercell of 48 atoms whose images lie 10.3 Å apart. There, at one mean-value k-point, away from Γ, VASP relaxed 20 defect structures with PBEsol, and then, with r²SCAN, the best at each charge that the defect held. A relaxation stops, often at its first step in the second functional, once it is predicted to gain under 4 meV more in the first or 8 meV in the second, and that gain is counted. One that runs out of steps may have up to 50 meV left. The size correction (after Kumagai and Oba) uses a static permittivity of 8.5 to 9.9 by axis.", "F₂ is taken as no richer than at 1000 K and 1 bar, and all else is at 0 K.", "The remaining notes are on the crystal's structure and ground state.", "r²SCAN puts Cu's and Ag's filled d levels too high, so such a compound's gap is typically 0.6 to 1.1 eV too narrow, and can close."], "caution": "Some of these results are doubtful; see the notes after them.", "values": {"host_band_gap_eV": 2.12, "stable_charges": [1, 0, -1], "transition_levels": [{"charges": "+1/0", "above_valence_band_eV": 1.79, "below_conduction_band_eV": 0.33}, {"charges": "0/-1", "above_valence_band_eV": 1.94, "below_conduction_band_eV": 0.18}], "formation_energy_with_fermi_level_at_valence_band_top_eV": {"+1": 0.27, "0": 2.05, "-1": 3.99, "-2": 6.71}, "formation_energy_with_fermi_level_in_mid_gap_eV": 1.32, "growth_for_these_energies": {"favours_the_defect": "most", "chemical_potentials_from_elements_at_0_K_eV": {"F": -3.98, "S": -0.66}, "in_equilibrium_with": ["the phases into which the crystal would decompose, in its place", "elemental Ag", "solid Ag₂CdSiS₄ (structure by analogy)", "solid SiF₄ from the Materials Project", "solid Cd₂SiS₄ from Alexandria"]}, "unpaired_electrons": {"+1": 0, "0": 1, "-1": 0}, "capture_of_a_carrier": {"charge_before": 0, "captures": "hole", "zero_phonon_line_eV": 1.79, "relaxation_energy_eV": 0.77, "mean_phonon_energy_meV": 18, "huang_rhys_factor": null, "classical_barrier_to_nonradiative_capture_eV": 0.33, "emission_peak_if_radiative_eV": 1.01, "emission_width_at_300_K_eV": 0.48}}, "structure": {"cell": {"a": 5.555, "c": 10.663}, "sites": [["Ag", "2a", 0, 0, 0], ["Cu", "2b", 0, 0, 0.5], ["Cd", "2c", 0, 0.5, 0.25], ["Si", "2d", 0, 0.5, 0.75], ["S", "8g", 0.1992, 0.2644, 0.6291]], "relaxed_in": "r²SCAN", "starting_structure": "a calculated one from the Open Quantum Materials Database"}, "ground_state": {"method": "r²SCAN", "program": "our DFT code", "energy_above_hull_meV_per_atom": 11, "magnetic_order": "none"}, "notes_on_the_results": {"notes": ["Aligned by the mean electrostatic potential, HSE06's valence-band top lies 0.68 eV below r²SCAN's, and its conduction-band bottom 0.16 eV above r²SCAN's, whose gap is 1.27 eV with the supercell's settings. Unless it is said below, a deep level stays put while those edges move, so its depth changes by that edge's shift.", "At a charge of +1, it has 1 Si at 1.62 Å, where S had 1 Si at 2.14 Å, 1 Cu at 2.30 Å, 1 Ag at 2.53 Å and 1 Cd at 2.57 Å (of which 1 Ag is now 3.44 Å away, 1 Cu is now 3.25 Å away and 1 Cd is now 3.38 Å away), and lies 0.6 Å off the site. At a charge of 0, with one unpaired electron and 37% of the atoms' spin on one Cd, it has 1 Si at 1.63 Å and 1 Cd at 2.71 Å, where S had 1 Si at 2.14 Å, 1 Cu at 2.30 Å, 1 Ag at 2.53 Å and 1 Cd at 2.57 Å (of which 1 Ag is now 2.95 Å away and 1 Cu is now 3.16 Å away), and lies 0.8 Å off the site. At a charge of −1, it has 1 Si at 1.71 Å and 1 Cu at 2.45 Å, where S had 1 Si at 2.14 Å, 1 Cu at 2.30 Å, 1 Ag at 2.53 Å and 1 Cd at 2.57 Å (of which 1 Ag is now 3.00 Å away and 1 Cd is now 3.17 Å away), and lies 1.5 Å off the site, and one Ag atom has moved 0.8 Å towards the defect's site.", "These energies put the crystal 11 meV per atom above its competing phases of other formulas, which is within the functional's error, so it is taken as level with them, which narrows the chemical potentials' range or fixes them.", "At a charge of 0 the defect can capture a hole from the valence-band top, which frees 1.79 eV. The atoms then move, by 15.1 amu^½ Å in mass-weighted distance, and give 0.77 eV to phonons, so the emission peaks at 1.01 eV. Of that relaxation, 0.12 eV is the correction for the cell's size, mostly for the ions' polarisation beyond it. The motion and its forces are only those within the cell. By the forces that set off that motion, the phonons' mean energy is 18 meV, and so the Huang–Rhys factor is 44. That makes the band 0.28 eV wide at half its height in the cold, and 0.48 eV at 300 K. The two states' parabolas cross 0.33 eV up, which is the classical barrier to capture without light. Any error in HSE06's gap passes into these energies. Stiff modes rule the phonons' mean energy, and far softer ones the atoms' motion, so that Huang–Rhys factor can't be trusted. In our tests in GaN, this method's emission peaks were 0.15 to 0.9 eV too low.", "With the Fermi level at the valence-band top, the formation energy is 9.35 eV at a charge of −3. By these runs that charge is never stable, and in a larger cell the defect may not keep it.", "The charge 0 is stable by only 0.07 eV, which is within this method's error, so it may not be stable at all. Only the nearest neighbours are listed, so longer bonds may be left out."]}, "run_times": {"this_property": ["Our DFT code, r²SCAN single point (8 atoms, 4×4×4 k-mesh): 8 s on 4 vCPUs (AMD EPYC).", "Our DFT code, HSE06 single point with band energies (8 atoms, 5×5×5 k-mesh, bands at 1 k-point): 57 s on 16 vCPUs (AMD EPYC).", "Our DFT code, r²SCAN single point with band energies (8 atoms, 128 k-points, bands at 4 k-points): 10 s on 4 vCPUs (AMD EPYC).", "Our DFT code, r²SCAN DFPT Γ-point phonons, permittivity and Born charges with their ground state (8 atoms, 128 k-points, further k-points of its own for the field's response): 43 s on 16 vCPUs (AMD EPYC).", "pydefect, finite-size charge corrections, 23 runs: 2 to 3 s each on 4 vCPUs (AMD EPYC), summing to 58 s.", "Its runs, timed or not, include those on the perfect crystal, and any on an element, but not those behind its hull of competing phases."]}}